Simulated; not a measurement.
{"formula": "Mn2Nb2O7", "space_group": "C2/m", "property": "magnetic ground state among collinear orders", "method": {"name": "r²SCAN+U (U = 1.7 eV on Mn)", "program": "dft", "known_error": "On oxides and halides with a U in our tests, it told rightly whether a magnet has a net moment or is an antiferromagnet in 158 of 184, missed measured ordered moments by 0.3 μB on average, and gave an order to 10 of 11 that really have none. Its competing phases and elements may have used any of our builds. Put on one zero, their energies agreed within 0.13 meV per atom in nine of ten, but about one magnetic run in fifty ended in another state."}, "notes": ["The moments are spins alone, and a site's is that within a sphere whose radius is about 0.4 of its atom's shortest bond.", "A label such as O2 counts that element's sites, in the structure's order.", "In our tests on oxides of divalent Mn or Ni, the gap in r²SCAN with a U was mostly too narrow, by up to 1.8 eV."], "caution": "Some of these results are doubtful; see the notes after them.", "structure": {"cell": {"a": 6.684, "b": 8.946, "c": 5.345, "beta": 101.48}, "sites": [["Mn", "4g", 0, 0.3112, 0], ["Nb", "4i", 0.2536, 0, 0.3937], ["O", "2c", 0, 0, 0.5], ["O", "4i", 0.4368, 0, 0.7204], ["O", "8j", 0.2272, 0.1722, 0.2035]], "relaxed_in": "r²SCAN+U (U = 1.7 eV on Mn)", "starting_structure": "a calculated one from the Alexandria database"}, "values": {"magnetic_order": "antiferromagnetic", "kind_of_order_is_decided_in_this_method": true, "net_moment_μB_per_formula_unit": 0.0, "site_moments_μB": {"Mn": [4.17, -4.17], "O2": [0.03, -0.03]}, "list_of_orders": [{"order": "the ground state's order (spins opposed in none of the Mn–Mn pairs at 3.38 Å, none at 3.52 Å and all at 5.34 Å)", "energy_meV_per_magnetic_atom": -2.0}, {"order": "spins opposed in all of the Mn–Mn pairs at 3.38 Å, none at 3.52 Å and all at 5.34 Å", "energy_meV_per_magnetic_atom": -1.6}, {"order": "spins opposed in all of the Mn–Mn pairs at 3.38 Å, none at 3.52 Å and none at 5.34 Å", "energy_meV_per_magnetic_atom": -1.5}, {"order": "spins opposed in none of the Mn–Mn pairs at 3.38 Å, half at 3.52 Å and none at 5.34 Å", "energy_meV_per_magnetic_atom": -0.3}, {"order": "parallel spins", "energy_meV_per_magnetic_atom": 0}]}, "ground_state": {"method": "r²SCAN+U", "program": "dft", "energy_above_hull_meV_per_atom": 46}, "notes_on_the_results": {"notes": ["By their coarse meshes of k-points, the list's energies can be several meV off.", "Spins are parallel out to 3.52 Å, and opposed in all of the Mn–Mn pairs at 5.34 Å and in none at 5.57 Å. The spins form alternating (001) layers, 5.2 Å apart.", "This is the lowest state found from 12 collinear starts. The list's distances and energies, per Mn, are from rougher runs with fewer k-points, on the structure relaxed from parallel spins. With the full k-points, and relaxed only where that promised a gain, this state lies 1.9 meV per Mn below parallel spins. Relaxing this order promised next to no gain, so its structure is the one to which the parallel start relaxed. The list leaves out further states, from +0.2 up."]}}